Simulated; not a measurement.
{"formula": "CuCdAlTe3", "space_group": "Cm", "property": "point defect", "of": {"defect": "Mg on Al's site"}, "method": {"name": "r²SCAN+rVV10 supercell at one k-point, searched from several starting structures in PBEsol, corrected for its size, and set against HSE06's band edges", "program": "VASP 6.6.1, with our DFT code for the band edges and the permittivity, and pydefect 0.10.1 for the correction", "known_error": "Twenty-four acceptors' levels were 0.26 eV from measured ones on average, and mostly too deep; formation energies were 0.5 eV off for Schottky and Frenkel pairs, nearly all in halides, and a like calculation of neutral oxygen vacancies was 0.8 eV off."}, "notes": ["Charges from +1 to −1 were calculated, in a supercell of 48 atoms whose images lie 10.7 Å apart. There, at one mean-value k-point, away from Γ, VASP relaxed eight defect structures with PBEsol, and then, with r²SCAN+rVV10, the best at each charge that the defect held. A relaxation stops, often at its first step in the second functional, once it is predicted to gain under 4 meV more in the first or 8 meV in the second, and that gain is counted. One that runs out of steps may have up to 50 meV left. The size correction (after Kumagai and Oba) uses a static permittivity of 10.5 to 10.7 by axis.", "Only the nearest neighbours are listed, so longer bonds may be left out.", "The remaining notes are on the crystal's structure and ground state.", "r²SCAN+rVV10 puts Cu's and Ag's filled d levels too high, so such a compound's gap is typically 0.6 to 1.1 eV too narrow, and can close."], "caution": "Some of these results are doubtful; see the notes after them.", "structure": {"cell": {"a": 14.451, "b": 4.342, "c": 6.21, "beta": 115.33}, "sites": [["Cu", "2a", 0, 0, 0], ["Cd", "2a", 0.3326, 0, 0.3168], ["Al", "2a", 0.6598, 0, 0.6341], ["Te", "2a", 0.1513, 0, 0.8802], ["Te", "2a", 0.5046, 0, 0.2199], ["Te", "2a", 0.8347, 0, 0.606]], "relaxed_in": "r²SCAN+rVV10", "starting_structure": "a calculated one, made by putting other elements into a structure from the Materials Project or the Crystallography Open Database and relaxing it with the learned potential PET-OMat"}, "values": {"host_band_gap_eV": 1.51, "stable_charges": [0, -1], "further_charges_may_be_stable": true, "transition_levels": [{"charges": "0/-1", "above_valence_band_eV": null, "below_conduction_band_eV": null}], "formation_energy_with_fermi_level_at_valence_band_top_eV": {"0": null, "-1": 0.64}, "formation_energy_with_fermi_level_in_mid_gap_eV": -0.12, "growth_for_these_energies": {"favours_the_defect": "most", "chemical_potentials_from_elements_at_0_K_eV": {"Mg": -1.97, "Al": -1.35}, "in_equilibrium_with": ["the phases into which the crystal would decompose, in its place", "solid CuAlTe₂ from the Materials Project", "solid Cu₅Te₄ from our own calculations", "solid MgTe from the Materials Project", "solid MgTe₂ from the Materials Project"]}}, "ground_state": {"method": "r²SCAN+rVV10", "program": "our DFT code", "energy_above_hull_meV_per_atom": 16, "magnetic_order": "none"}, "repeats": [{"of": "the study of a defect", "report": ["Where the record gives no value, any figure that this repeat has for it isn't a value either.", "With r²SCAN+rVV10, our DFT code recomputed the charge states that are stable or nearly so, on VASP's structures, with its own PAW files and elemental energies. The conditions of growth, the permittivity and HSE06's shift of the band edges weren't recomputed. Our DFT code's orbitals weren't examined, so VASP's runs decide which states count, and which of them move with a band edge. VASP's values are in brackets. Counting from the valence-band top, it has (0/−1) not settled (not settled). The defect's formation energy in mid-gap is −0.10 eV (−0.12 eV).", "The repeat doesn't remove any doubt that the notes give."], "run_times": {"this_calculation": ["Our DFT code, r²SCAN+rVV10 single point, 2 runs (48 atoms, 1 k-point): 28 s (charged cell) and 34 s on 4 vCPUs (AMD EPYC).", "pydefect, finite-size charge corrections: 2 s on 4 vCPUs (Intel Xeon).", "Our DFT code, r²SCAN+rVV10 single point with band energies, 2 runs (6 atoms, 135 k-points): 15 s (bands at 4 k-points) and 19 s (bands at 26 k-points) on 4 vCPUs (AMD EPYC).", "Together these used 6.5 vCPU-minutes."]}}], "notes_on_the_results": {"notes": ["Aligned by the mean electrostatic potential, HSE06's valence-band top lies 0.43 eV below r²SCAN+rVV10's, and its conduction-band bottom 0.10 eV above r²SCAN+rVV10's, whose gap is 0.98 eV with the supercell's settings. These values leave out spin–orbit coupling, which narrows the ground state's gap by 0.10 eV. Unless it is said below, a deep level stays put while those edges move, so its depth changes by that edge's shift.", "The level (0/−1) isn't settled: at a charge of 0, the search for a trapped hole found only one that has at most a quarter of its orbital on any one atom, and whose depth this method can't give. It isn't known whether the defect can turn positive.", "At a charge of −1, it has 4 Te at 2.69 to 2.80 Å, where Al had 4 Te at 2.59 to 2.69 Å.", "These energies put the crystal 16 meV per atom above its competing phases of other formulas, which is within the functional's error, so it is taken as level with them, which narrows the chemical potentials' range or fixes them.", "These further numbers aren't settled. By r²SCAN+rVV10's own states, at +1, 0 and −1, (0/−1) lies 0.27 eV inside the valence band. A carrier in a wide orbital is counted from its band edge there, and moves with it from r²SCAN to HSE06. The energy of a hole in a wide orbital depends on the cell. At its one k-point, the perfect crystal's highest filled level lies 0.46 eV below the valence-band top. At a charge of 0 the search for a trapped hole found one that is bound by 0.01 eV, but only 17% of it lies on its leading atom. The distortion that traps the hole costs 0.07 eV, so that its light would peak at 1.43 eV.", "These numbers aren't settled, and are only for information. With the Fermi level at the valence-band top, the formation energy came out at 0.59 eV or less at a charge of 0. A bound isn't a run's energy, but that of the next charge with a weakly bound carrier added.", "With the Fermi level less than 0.88 eV below the conduction-band bottom its energy is below zero, so it would form until it had pushed the Fermi level back."]}, "run_times": {"this_property": ["Our DFT code, r²SCAN single point, 2 runs (6 atoms): 11 s (48 k-points) and 22 s (243 k-points) on 4 vCPUs (AMD EPYC).", "Our DFT code, r²SCAN single point with band energies, 3 runs (6 atoms): from 10 s (48 k-points, bands at 5 k-points) to 23 s (48 k-points, bands at 110 k-points) on 4 vCPUs (AMD EPYC), summing to 46 s.", "Our DFT code, HSE06 single point with band energies (6 atoms, 72 k-points, bands at 1 k-point): 59 s on 16 vCPUs (AMD EPYC).", "Our DFT code, r²SCAN DFPT Γ-point phonons, permittivity and Born charges with their ground state (6 atoms, 135 k-points, further k-points of its own for the field's response): 52 s on 16 vCPUs (AMD EPYC).", "pydefect, finite-size charge corrections, 14 runs: 2 to 3 s each on 4 vCPUs, summing to 33 s.", "Its runs, timed or not, include those on the perfect crystal, and any on an element, but not those behind its hull of competing phases."]}}